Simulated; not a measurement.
{"formula": "NaPuCl6", "space_group": "P-31m", "property": "band gap", "method": {"name": "HSE06, without phonons or spin–orbit coupling", "program": "dft", "known_error": "We have no test on such magnets, and in our tests on four magnetic dioxides of actinides HSE06 missed the measured gap by 0.3 eV on average."}, "notes": ["Whether the gap is direct is judged in the zone of the magnetic cell, which is twice as large as the crystal's primitive cell and folds its bands.", "Spin–orbit coupling, which is left out, splits a partly filled f shell, and may change this gap markedly.", "The remaining notes are on the crystal's structure and ground state.", "A partly filled 5f shell has several states in r²SCAN, and a calculation can end in one that is up to 0.1 eV per atom above the lowest, with another gap and another ranking of the magnetic orders.", "r²SCAN puts the filled 5f levels of plutonium too high and the empty ones too low, so the real gap may be much wider than r²SCAN's, as it was by 1.5 to 2 eV in our tests of three dioxides.", "r²SCAN+rVV10 can choose the wrong magnetic order, or give one to a crystal that really has none."], "caution": "The crystal's structure or ground state is in some doubt; see the notes after the results.", "values": {"band_gap_eV": 2.15, "gap_type": "indirect", "least_direct_gap_eV": 2.2, "band_gap_with_spin_orbit_eV": null}, "structure": {"cell": {"a": 6.274, "c": 7.025}, "sites": [["Na", "1a", 0, 0, 0], ["Pu", "1b", 0, 0, 0.5], ["Cl", "6k", 0.319, 0, 0.2823]], "relaxed_in": "r²SCAN+rVV10", "starting_structure": "a calculated one from the Alexandria database"}, "ground_state": {"method": "r²SCAN+rVV10", "program": "dft", "energy_above_hull_meV_per_atom": 102, "band_gap_eV": 1.05, "band_gap_with_spin_orbit_eV": 1.12, "magnetic_order": "antiferromagnetic", "kind_of_order_is_decided_in_this_method": false}, "notes_on_the_results": {"notes": ["HSE06 with spin–orbit coupling isn't set up here for magnets. The change that the coupling makes in r²SCAN+rVV10 would leave a gap of 2.22 eV, but what it does to this partly filled shell there needn't hold in HSE06.", "The remaining notes are on the crystal's structure and ground state.", "The ground state's moments on plutonium are the spins alone, without the orbital moments that spin–orbit coupling brings. The real moments on plutonium, and their order, may be quite different, or they may vanish.", "The magnetic order is undecided, since the lowest states are too close to rank with confidence.", "The gap depends on the order: in r²SCAN+rVV10 and on the same k-points, another state, with a net moment of 3.0 μB per formula unit, has a gap that is 0.11 eV narrower."]}, "run_times": {"this_property": ["HSE06 single point with band energies, 3 runs (16 atoms, 18 k-points, spin-polarised): from 7.0 min (bands at 2 k-points) to 21 min (bands at 6 k-points) on 16 vCPUs, summing to 37 min.", "PBEsol+U single point, 3 runs (16 atoms, 6 k-points, spin-polarised): 29 s to 2.1 min each on 4 vCPUs (Intel Xeon), summing to 3.2 min.", "PBEsol+U search for the lowest filling of the orbitals (16 atoms, 6 k-points, spin-polarised, light settings): 3.3 min on 4 vCPUs (Intel Xeon).", "Together these used 10 vCPU-hours."]}}